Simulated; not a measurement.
{"formula": "BaIrZnAl2", "space_group": "P4/mmm", "property": "Bader charges", "method": {"name": "r²SCAN, with Bader's analysis of the density", "program": "our DFT code", "known_error": "In our tests on over 100 crystals, our DFT code's and VASP's mean charges of an element differed by 0.01 e in the median, and by about 0.3 e at most, in perchlorates, where our DFT code's match a calculation with all the electrons."}, "notes": ["A Bader charge is not an oxidation state: in a salt it's usually smaller, and in an alloy it also counts how the atoms share the space.", "Our own script averages the atoms' charges, and gives any maximum of the density on a bond between two like atoms of a non-metal or metalloid to those atoms.", "Electrons between the atoms, as in an electride, count as an atom's unless the density has a maximum there.", "The values leave out spin–orbit coupling."], "caution": "The crystal's structure or ground state is in some doubt; see the notes after the results.", "structure": {"cell": {"a": 4.785, "c": 4.971}, "sites": [["Ba", "1a", 0, 0, 0], ["Ir", "1d", 0.5, 0.5, 0.5], ["Zn", "1c", 0.5, 0.5, 0], ["Al", "2e", 0, 0.5, 0.5]], "relaxed_in": "r²SCAN", "starting_structure": "a calculated one from the Alexandria database"}, "values": {"mean_charges_e": {"Ba": 1.05, "Ir": -3.89, "Zn": 0.08, "Al": 1.38}, "mean_basin_volumes_Å3": {"Ba": 27.9, "Ir": 40.6, "Zn": 19.0, "Al": 13.2}}, "ground_state": {"method": "r²SCAN", "program": "our DFT code", "energy_above_hull_meV_per_atom": 67, "magnetic_order": "ferromagnetic"}, "notes_on_the_results": {"notes": ["The remaining notes are on the crystal's structure and ground state.", "DFT often gives a metal weak moments that the real one lacks, so this one's may not be real."]}, "run_times": {"this_property": ["Our DFT code, r²SCAN single point with Bader charges (5 atoms, 768 k-points, spin-polarised): 47 s on 4 vCPUs (Intel Xeon)."]}}